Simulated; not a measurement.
{"formula": "La4As2SeS", "space_group": "Imma", "property": "Bader charges", "method": {"name": "r²SCAN+rVV10, with Bader's analysis of the density", "program": "our DFT code", "known_error": "In our tests on over 100 crystals, our DFT code's and VASP's mean charges of an element differed by 0.01 e in the median, and by about 0.3 e at most, in perchlorates, where our DFT code's match a calculation with all the electrons."}, "notes": ["A Bader charge is not an oxidation state: in a salt it's usually smaller, and in an alloy it also counts how the atoms share the space.", "Our own script averages the atoms' charges, and gives any maximum of the density on a bond between two like atoms of a non-metal or metalloid to those atoms.", "Electrons between the atoms, as in an electride, count as an atom's unless the density has a maximum there."], "structure": {"cell": {"a": 8.588, "b": 8.606, "c": 12.151}, "sites": [["La", "8h", 0, 0.0051, 0.2505], ["La", "8i", 0.2492, 0.25, 0.4974], ["As", "4a", 0, 0, 0], ["As", "4c", 0.25, 0.25, 0.25], ["Se", "4d", 0.25, 0.25, 0.75], ["S", "4b", 0, 0, 0.5]], "relaxed_in": "r²SCAN+rVV10", "starting_structure": "a calculated one from the Alexandria database"}, "values": {"mean_charges_e": {"La": 1.62, "As": -1.77, "Se": -1.45, "S": -1.5}, "mean_basin_volumes_Å3": {"La": 23.0, "As": 34.4, "Se": 33.1, "S": 30.4}}, "ground_state": {"method": "r²SCAN+rVV10", "program": "our DFT code", "energy_above_hull_meV_per_atom": 5, "magnetic_order": "none"}, "run_times": {"this_property": ["Our DFT code, r²SCAN+rVV10 single point with Bader charges (16 atoms, 192 k-points): 25 s on 16 vCPUs (AMD EPYC)."]}}